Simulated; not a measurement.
{"film": "amorphous In–Ga–Zn oxide (In:Ga:Zn = 1:1:2)", "defect": "an added O₂ molecule", "series": "O₂ molecules in amorphous In–Ga–Zn oxide (In:Ga:Zn = 1:1:2), from site to site", "method": "Plane-wave PAW DFT in our DFT code, at the one k-point (¼, ¼, ¼) and at the film's own fixed lattice. r²SCAN found the structures, with the middle of a smooth cutoff at 330 eV in the searches and then at 540 eV. HSE06, DD-PBE0 and HISS are single points at those structures, at 510 eV. DD-PBE0 has 1/ε∞ = 0.28 of exact exchange, by the film's calculated ε∞, and HISS is a double range-separated hybrid. An even number of electrons was relaxed without spin, and then tested for a lower magnetic state in r²SCAN, but not in the hybrids. \"HSE06, relaxed\" is no single point, but has each structure converged again in HSE06. At each charge DFT relaxed starting structures about the site. Where a first round of those gave a form of the wanted sort, with an even number of electrons, a learned potential proposed more. The lowest form of that sort was taken, which needn't be the lowest in the cell. Where hops were searched, it then settled, step by step, into any lower minimum that it reaches with its charge kept, either over less than 0.2 eV or, if that minimum is no hop away, by a way no higher than its lowest hop. The film wasn't annealed about it. The two added O stay bonded: as a molecule at 0, a superoxide at −1 and a peroxide at −2. Unlike other even forms, the molecule was relaxed with spin, as a triplet, and has to keep at least 1.4 of its spin of 2 on its own atoms. Two separate added O may lie lower, and so may the charge −4, as two oxide ions. The first starts lay within about 3.5 Å of the chosen O, and were followed wherever they relaxed to. No dispersion correction was added, which would lower a molecule's energy in the film. Its turning and rattling are treated as harmonic vibrations, which is crude in a wide void. A formation energy has the Fermi level at the same method's conduction edge, counts O from ½O₂ at rest, and has Kumagai and Oba's correction for a charge's images. A level (q/q′) is the Fermi level at which those charges' lowest forms tie. Unless they say otherwise, levels are counted from the same method's conduction edge in the perfect cell, with its atoms at rest, so a positive one is in the band. The valence edge is that cell's highest filled level, and a level under it means that the holes would rather be in the band. Two charges' forms may lie at different places, and what is calculated from both then includes the energy of that move. The edges are from a 2×2×2 mesh through Γ. Electrons that spread over more than a quarter of the atoms are the band's, and give no value. Atoms' charges and spins, lengths and harmonic wavenumbers are r²SCAN's, the last with all but the defect's own atoms held. A free energy adds the ideal gases, those atoms' modes and an O₂'s spin states, less the chosen O's three modes for each O of the film that those atoms include or replace, and no other change in the film's vibrations or edges. To see whether the glass itself had relaxed, each of r²SCAN's forms was undone and relaxed, which can miss a gain. A form one hop away wasn't, and may include one. It's the end of a hop that was recorded, and others may end lower. In, Ga and Zn count as bonded to O, F or N within 2.65, 2.35 and 2.5 Å, and to Cl within 0.35 more. Two anions are bonded within 2.1 Å, or 2.3 with Cl. A metal's count of O leaves out an added O₂. Its bond to O is broken or made if it passes that length by 0.15 Å on both sides. Coordinates are in Å from the middle of the defect's anions, or from the O that has most of a lone hole, as are a form's distances to the chosen site and to other forms. The film's change leaves out any atom that is added or taken out, with its bonds.", "film's_making": "The film is modelled by 8 cubic, periodic and stoichiometric cells of 162 atoms, with no surface and no hydrogen of their own. A learned potential cooled each from a melt, at 30 K/ps from 1,900 to 700 K, at no pressure. Most compositions were cooled more slowly, but those like this one then tend to crystallise. r²SCAN relaxed the cells to zero pressure, though a cube keeps a shear stress of about 1 GPa, and aged them: it put a vacancy (neutral, and +2) or a proton at each O, or a hydride beside each metal atom, relaxed, undid that and relaxed again, and kept any form that was over 0.04 eV lower with no O–O or metal–metal bond. A wider search can still find lower ones. A sputtered or ALD film isn't made so, and its structure may differ.", "known_errors": "At 30 sites of ten such defects in three compositions, r²SCAN's search was repeated with up to twice the starts and other random shakes. Of their 55 forms, 51 kept their energy within 0.05 eV. The other four differed by 0.3 to 0.5 eV (20 to 35% of r²SCAN's mean gap), two each way, so a search can miss a lower form. In cells four times as large, relaxed again in r²SCAN at the lower cutoff and with no new search, 55 formation energies moved by 0.13 eV, and 39 levels by 0.12 (root mean squares; both about 9% of that gap). Those of charged added O, of two holes and of two trapped electrons moved by up to 0.5. At the same structures, 16 r²SCAN levels differed in VASP by 0.04 eV, and 47 formation energies by 0.08 (root mean squares; 3 and 6% of that gap). From each method's conduction edge, 27 two-electron levels of added O, and of N, F or Cl in an O's place, lay on average 0.60 eV higher in r²SCAN than in the RPA with G₀W₀'s edge, and 0.42 higher in HSE06 (20 and 14% of G₀W₀'s gap). DD-PBE0's and HISS's differed from the RPA's by 2 and 4% of it (root mean squares).", "lab_check": "No energy or level of this defect in an amorphous film was compared with a measurement, so those and their trends with composition are unchecked. We found no sound measured energy of a peroxide of In, Ga or Zn. In crystals, the enthalpies of making Li₂O₂, SrO₂ and BaO₂ from their metals' oxides and O₂ were compared with measured ones, at 298 K and with r²SCAN's harmonic modes. HSE06's were too high by 0.29 eV for each added O (a root mean square; 49% of their size), which misses our bar of 0.2 eV, DD-PBE0's by 49%, HISS's by 41% and r²SCAN's by 27%. HSE06's changes between metals were off by 17% of the measured changes, within our bar of 50%. HSE06's gap of amorphous InGaZnO₄ is 21% under measured ones, and DD-PBE0's and HISS's are 8 to 9% over.", "cell": {"atoms": "In18 Ga18 Zn36 O90", "side_Å": 12.73, "film's_density_g/cm³": 5.67}, "site": "cell 8, site 100, an O that was chosen beside its cell's widest void", "cell's_gap_eV": {"r²SCAN": 1.32, "HSE06": 2.43, "DD-PBE0": 3.41, "HISS": 3.34, "HSE06, relaxed": 2.46}, "calculated_static_permittivity_in_the_correction": 11.5, "charges": [{"charge": "0", "starting_structures": "25, of which 3 shared their charge with a band, or had another spin on the molecule", "it_is": "a triplet O₂ molecule", "bonds": ["O–O at 1.221 Å"], "its_anions": [{"atom": "O", "its_metals_(and_how_many_O_each_has)": "Zn at 2.38 Å (4 O), Zn at 2.41 Å (4 O)", "Bader_charge_e": -0.16, "spin": 0.81}, {"atom": "O", "its_metals_(and_how_many_O_each_has)": "none", "Bader_charge_e": -0.05, "spin": 0.9}], "from_the_chosen_site_Å": 2.41, "film's_change": {"furthest_move": "Zn by 1.25 Å", "move_over_0.5_Å": "1 Zn", "bonds_broken": "3 Zn–O", "bonds_made": "2 Zn–O"}, "atoms_within_3.5_Å_xyz": "O 0.13 -0.51 -0.31; O -0.13 0.51 0.31; Zn 1.20 0.49 -2.18; O -0.82 -1.78 1.69; O 2.50 0.15 -0.68; O 1.17 0.43 2.37; O -0.55 1.85 -1.86; Ga -2.22 1.18 -1.22; Zn -1.05 -1.67 -2.06; O -2.49 -0.70 -1.19; Ga 0.88 -1.37 2.36; O -2.42 1.44 0.65; In 2.51 1.51 1.07; O 1.80 -2.44 1.19; O 0.32 -0.99 -3.19; Ga -0.91 -3.25 0.64; O -0.49 -3.26 -1.15", "its_own_atoms'_wavenumbers_cm⁻¹": [1458, 278, 255, 223, 198, 91], "formation_energy_eV": {"r²SCAN": 1.24, "HSE06": 1.8, "DD-PBE0": 1.77, "HISS": 1.7, "HSE06, relaxed": 1.77}, "to_add_for_a_free_energy_eV": {"against": "0.2 bar of O₂", "100 °C": 0.67, "250 °C": 0.92}}, {"charge": "−1", "starting_structures": "15, of which 1 shared their charge with a band, or had another spin on the molecule", "it_is": "a superoxide ion", "bonds": ["O–O at 1.344 Å"], "its_anions": [{"atom": "O", "its_metals_(and_how_many_O_each_has)": "Zn at 2.12 Å (4 O)", "Bader_charge_e": -0.37, "spin": 0.48}, {"atom": "O", "its_metals_(and_how_many_O_each_has)": "Zn at 2.12 Å (3 O), Zn at 2.13 Å (4 O), Zn at 2.28 Å (5 O)", "Bader_charge_e": -0.52, "spin": 0.29}], "from_the_chosen_site_Å": 4.06, "film's_change": {"furthest_move": "O by 0.90 Å", "move_over_0.5_Å": "2 O", "bonds_broken": "2 Zn–O", "bonds_made": "1 Zn–O"}, "its_own_atoms'_wavenumbers_cm⁻¹": [1068, 416, 314, 304, 223, 191], "highest_filled_Kohn–Sham_level,_where_it's_over_the_valence_edge_and_lies_at_the_defect,_from_the_conduction_edge_eV": {"r²SCAN": -0.84, "HSE06": -2.13, "HSE06, relaxed": -1.96}, "formation_energy_eV": {"r²SCAN": 0.9, "HSE06": 1.18, "DD-PBE0": 0.71, "HISS": 0.56, "HSE06, relaxed": 1.12}, "of_which_the_images'_correction_in_r²SCAN_eV": 0.13, "to_add_for_a_free_energy_eV": {"against": "0.2 bar of O₂", "100 °C": 0.72}}, {"charge": "−2", "starting_structures": "40", "it_is": "a peroxide ion", "bonds": ["O–O at 1.482 Å"], "its_anions": [{"atom": "O", "its_metals_(and_how_many_O_each_has)": "Ga at 2.03 Å (4 O), Zn at 2.04 Å (4 O)", "Bader_charge_e": -0.71}, {"atom": "O", "its_metals_(and_how_many_O_each_has)": "Zn at 1.98 Å (3 O), Zn at 2.14 Å (4 O), Zn at 2.23 Å (5 O)", "Bader_charge_e": -0.71}], "from_the_chosen_site_Å": 4.2, "film's_change": {"furthest_move": "O by 1.30 Å", "move_over_0.5_Å": "3 O", "bonds_broken": "2 Zn–O", "bonds_made": "1 Zn–O"}, "atoms_within_3.5_Å_xyz": "O -0.24 0.61 -0.35; O 0.24 -0.61 0.35; Zn -1.46 -0.94 1.29; Zn -0.77 0.10 -2.25; Ga -1.10 2.09 0.75; O -1.12 0.83 2.15; Zn 2.47 -0.64 0.59; Zn 0.31 -2.58 -0.49; O -1.07 -1.82 -1.77; O 2.14 1.15 1.40; Zn 0.72 0.44 2.68; O 1.21 0.86 -2.57; Zn 1.67 2.55 0.16; O -0.02 3.15 -0.59; O -3.05 -1.02 0.18; O 2.29 -2.50 -0.15; O 1.80 -1.39 2.61", "its_own_atoms'_wavenumbers_cm⁻¹": [855, 529, 418, 362, 298, 218], "highest_filled_Kohn–Sham_level,_where_it's_over_the_valence_edge_and_lies_at_the_defect,_from_the_conduction_edge_eV": {"r²SCAN": -0.55, "HSE06": -1.72, "DD-PBE0": -2.71, "HISS": -2.63, "HSE06, relaxed": -1.68}, "formation_energy_eV": {"r²SCAN": 0.39, "HSE06": 0.41, "DD-PBE0": -0.46, "HISS": -0.57, "HSE06, relaxed": 0.35}, "of_which_the_images'_correction_in_r²SCAN_eV": 0.52, "to_add_for_a_free_energy_eV": {"against": "0.2 bar of O₂", "100 °C": 0.77}}], "between_the_charges'_forms_in_r²SCAN_Å": {"0 and −1": 6.3, "0 and −2": 6.4, "−1 and −2": 0.4}, "levels_from_the_conduction_edge_eV": {"(0/−2)": {"r²SCAN": -0.42, "HSE06": -0.69, "DD-PBE0": -1.12, "HISS": -1.14, "HSE06, relaxed": -0.71}, "(0/−1)": {"r²SCAN": -0.34, "HSE06": -0.62, "DD-PBE0": -1.06, "HISS": -1.14, "HSE06, relaxed": -0.65}, "(−1/−2)": {"r²SCAN": -0.5, "HSE06": -0.76, "DD-PBE0": -1.18, "HISS": -1.14, "HSE06, relaxed": -0.77}}, "correlation_energy_U,_the_second_electron's_level_less_the_first's_eV": {"r²SCAN": -0.16, "HSE06": -0.14, "DD-PBE0": -0.11, "HISS": 0.0, "HSE06, relaxed": -0.12}, "stablest_of_these_charges_at_the_conduction_edge,_before_any_hop": {"r²SCAN": "−2", "HSE06": "−2", "DD-PBE0": "−2", "HISS": "−2", "HSE06, relaxed": "−2"}, "those_methods_agree_on_it": true, "notes": ["At charge 0, this is the form into which it settled while its hops were searched, 0.04 eV under the first search's lowest in r²SCAN."], "note_on_the_runs": "A run of rough relaxations has up to four, with the time of all and the steps of the longest.", "run_times": ["rough r²SCAN relaxations of a search, in our DFT code, 8 runs (162 to 164 atoms): 45 to 1,669 s each on 8 vCPUs (AMD EPYC, Intel Xeon).", "rough r²SCAN relaxations of a search, in our DFT code, 29 runs (162 to 164 atoms): 82 to 1,188 s each on 4 vCPUs (AMD EPYC, Intel Xeon).", "relaxations with a learned potential, and not DFT, 2 runs (164 atoms): 4 to 5 s each on one shared H100.", "r²SCAN relaxation and single point, in our DFT code, 2 runs (164 atoms): 465 to 578 s each on 16 vCPUs (AMD EPYC, Intel Xeon).", "single points in HSE06, DD-PBE0, HISS, with the search for lower states, in our DFT code, 4 runs (164 atoms): 38 to 228 s each on one H100.", "HSE06 relaxation and single point, in our DFT code, 4 runs (164 atoms): 26 to 85 s each on one H100.", "r²SCAN force constants by finite differences, in our DFT code, 5 runs (162 to 164 atoms): 321 to 1,611 s each on 8 vCPUs (AMD EPYC, Intel Xeon).", "r²SCAN relaxation and single point, in our DFT code, 4 runs (162 to 164 atoms): 149 to 325 s each on 8 vCPUs (AMD EPYC).", "the molecule O₂ in each method, in our DFT code (2 atoms): 54 s on one H200.", "single points in HSE06, DD-PBE0, HISS, with the search for lower states, in our DFT code (162 atoms): 41 s on one H200.", "HSE06 relaxation and single point, in our DFT code (162 atoms): 23 s on one H200.", "single points in r²SCAN, HSE06, DD-PBE0, HISS, with the search for lower states, in our DFT code (162 atoms): 154 s on one H200.", "single points in HSE06, with the search for lower states, in our DFT code (162 atoms): 38 s on one H200."]}